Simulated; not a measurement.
{"formula": "WPt9Al2", "space_group": "P4/mmm", "property": "optical response and colour of a metal", "method": {"name": "r²SCAN", "program": "dft", "known_error": "In our tests on 21 metals, its reflectance near 633 nm missed the measured one by 4 percentage points in the median, but by 19 to 28 in copper, TiN and AuAl₂, and in an earlier test by 38 in VN."}, "notes": ["The spectrum is that of independent particles, without local fields or spin–orbit coupling. The free electrons' damping isn't calculated, but taken as 0.1 eV. The transitions between bands are smeared by 0.1 eV, and their lifetimes, which would smooth peaks and dips, are left out.", "A reflectance is a flat surface's at normal incidence, and the colour is that of its mirror reflection in daylight. They and ε are means over polarisations. The film is free-standing and has that mean ε, and the sunlight is AM1.5G. The sphere is far smaller than the wavelength, and a value for a range is a mean over photon energy.", "The lowest plasmon is taken as the first energy at which ε₁ rises through zero with an ε₂ under 2, or under 5 if that zero is sharp."], "structure": {"cell": {"a": 3.912, "c": 11.738}, "sites": [["W", "1a", 0, 0, 0], ["Pt", "1c", 0.5, 0.5, 0], ["Pt", "2e", 0, 0.5, 0.5], ["Pt", "2h", 0.5, 0.5, 0.3323], ["Pt", "4i", 0, 0.5, 0.1641], ["Al", "2g", 0, 0, 0.343]], "relaxed_in": "r²SCAN", "starting_structure": "a calculated one, made by putting other elements into a structure from the Materials Project or the Crystallography Open Database and relaxing it with the learned potential PET-OMat"}, "values": {"unscreened_plasma_energy_of_free_electrons_eV": 2.71, "least_unscreened_plasma_energy_over_polarisations_eV": 1.93, "polarisation_of_plasmon_and_onset": "across c", "lowest_plasmon_eV": null, "interband_onset_eV": null, "reflectance_percent": {"450 nm": 61, "550 nm": 62, "633 nm": 60, "650 nm": 60}, "permittivity_at_633_nm": {"ε1": 12, "ε2": 39}, "interband_ε2": {"0.5 eV": 51, "0.75 eV": 35, "1 eV": 30, "1.25 eV": 37, "1.5 eV": 37, "2 eV": 39, "3 eV": 22, "5 eV": 6.9}, "colour_CIELAB": {"L*": 83, "a*": -1, "b*": 1, "C*": 2}, "sunlight_absorbed_by_an_opaque_piece_percent": 40, "daylight_through_a_10_nm_film_percent": 11, "width_of_hyperbolic_range_eV": 0.0, "absorption_of_a_small_sphere_in_water_um2_per_um3": {"400 to 700 nm": 8.6, "700 to 1350 nm": 2.7}, "mean_interband_ε2_from_800_to_2500_nm": 36}, "ground_state": {"method": "r²SCAN", "program": "dft", "energy_above_hull_meV_per_atom": 28, "magnetic_order": "none"}, "notes_on_the_results": {"notes": ["The free electrons' plasma energy is 2.71 eV (3.0 across c and 1.9 along c). The plasmon is given for light polarised across c, where the crystal conducts best. That polarisation's ε₁ first rises through zero at 0.51 eV, but with an ε₂ of 58 that is too damped to count as a plasmon. That polarisation has no plasmon up to 24 eV.", "Up to 8 eV, the mean ε₂ of the transitions between bands has a local peak of 39 at 2.0 eV. For light polarised across c, the ε₂ of the transitions between bands is already over 1 at 0.3 eV, the lowest energy that is looked at, so no onset is given.", "The absorption of a small sphere of it in water has no strong, clear peak between 0.5 and 5 eV, but rises to 77 μm² per μm³ by 5 eV. The sphere's plasmon needs ε₁ near −3.5 and a small ε₂.", "From 2.61 eV to 3.00 eV, ε₁ is negative for one polarisation and positive for another, and that is the widest of several such stretches. But to count as hyperbolic it has to be larger in size than ε₂ in both, and no such range is 0.05 eV wide. Within that stretch it comes nearest at 2.80 eV, where ε is −8.2 + 25i across c and 3.0 + 24i along c."]}, "run_times": {"this_property": ["r²SCAN single point with independent-particle optics (12 atoms, 324 k-points, 162-point k-mesh for the optics, 198 bands, k·p interpolation between the k-points): 2.4 min on 4 vCPUs (AMD EPYC)."]}}